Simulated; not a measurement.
{"formula": "Ca2Nb2O7", "space_group": "P2_1", "property": "Pockels effect", "method": {"name": "r²SCAN perturbation theory for χ⁽²⁾, the Raman tensors, the Born charges and the vibrations at Γ, in a clamped cell at 0 K and at low optical frequency", "program": "The DFT code, with our own scripts for combining those by Veithen, Gonze and Ghosez's formula", "known_error": "In our tests on ten bulk crystals with gaps over 1.5 eV in r²SCAN, a main entry was typically 16% from the measured one and 0.6 to 1.3 times it, but three or four times off against films of AlN and GaN, and other entries were rougher."}, "notes": ["r is in Voigt's notation, with x along a, y along b and z normal to both. Symmetry gives the entries that aren't listed, and all change sign in the inverted crystal.", "Each largest value is over all polarisations of the light and directions of the field. The field's sense, which isn't given, is the one that makes r positive, and its parts' signs follow that.", "A field E changes the refractive index n by −n³rE/2.", "The electrons' and the ions' parts are given for the six largest entries only.", "The remaining notes are on the crystal's structure and ground state.", "In a wide-gap oxide of Ti, V, Nb, Ta, Mo or W, the gap in r²SCAN is typically 0 to 15% below the measured edge of absorption, by our tests."], "structure": {"cell": {"a": 7.677, "b": 5.484, "c": 13.432, "beta": 98.31}, "sites": [["Ca", "2a", 0.1398, 0, 0.0661], ["Ca", "2a", 0.23, 0.4196, 0.4144], ["Ca", "2a", 0.2829, 0.9034, 0.6233], ["Ca", "2a", 0.3581, 0.4278, 0.8982], ["Nb", "2a", 0.0323, 0.4177, 0.616], ["Nb", "2a", 0.0784, 0.9368, 0.823], ["Nb", "2a", 0.4119, 0.4411, 0.1742], ["Nb", "2a", 0.4739, 0.9171, 0.382], ["O", "2a", 0.0163, 0.0981, 0.6807], ["O", "2a", 0.05, 0.6866, 0.52], ["O", "2a", 0.0731, 0.206, 0.9047], ["O", "2a", 0.1171, 0.611, 0.7244], ["O", "2a", 0.1358, 0.716, 0.9269], ["O", "2a", 0.1729, 0.3327, 0.1941], ["O", "2a", 0.2225, 0.9837, 0.3899], ["O", "2a", 0.2716, 0.3151, 0.5873], ["O", "2a", 0.3269, 0.0067, 0.8022], ["O", "2a", 0.3664, 0.7328, 0.1149], ["O", "2a", 0.4128, 0.2374, 0.0617], ["O", "2a", 0.4277, 0.5947, 0.3215], ["O", "2a", 0.4608, 0.6849, 0.5213], ["O", "2a", 0.4964, 0.608, 0.7274]], "relaxed_in": "r²SCAN", "starting_structure": "a calculated one from the Materials Project"}, "values": {"largest_r_pm_per_V": 18.0, "largest_n3r_pm_per_V": 174, "largest_n3r_over_the_permittivity_along_the_field_pm_per_V": 5.17, "of_the_largest_r": {"light_polarised": "along b", "field": "along b", "electrons_part_pm_per_V": 1.35, "ions_part_pm_per_V": 16.7, "clamped_permittivity_along_the_field": 33.6, "vibrations_that_give_most": [{"frequency_cm-1": 75, "part_pm_per_V": 6.15, "kinetic_energy": "35% on Nb, 33% on Ca and 31% on O"}]}, "r_pm_per_V": {"r22": 18.0, "r32": 5.56, "r61": 5.27, "r12": 3.88, "r43": 1.86, "r41": 0.32, "r63": -0.24, "r52": -0.09}, "electrons_parts_pm_per_V": {"r22": 1.35, "r32": 0.19, "r61": 0.4, "r12": 0.38, "r43": 0.18, "r41": 0.0}, "ions_parts_pm_per_V": {"r22": 16.7, "r32": 5.37, "r61": 4.87, "r12": 3.5, "r43": 1.68, "r41": 0.32}, "refractive_indices_for_light_polarised": {"at θ = 1° from z and φ = 0° from x": 2.046, "along b": 2.127, "along a": 2.165}}, "measured": ["Measured: refractive index 1.97 (single crystal, least principal value).", "Measured: refractive index 2.17 (single crystal, greatest principal value).", "Measured: refractive index 2.16 (single crystal, middle principal value)."], "ground_state": {"method": "r²SCAN", "program": "dft", "energy_above_hull_meV_per_atom": 0, "magnetic_order": "none"}, "notes_on_the_results": {"notes": ["The electrons' response keeps r²SCAN's own gap, which is about 3.6 eV on its k-mesh, though a mesh can miss the band edges. The cell is clamped, as above its acoustic resonances, so the part that a piezoelectric strain adds is left out.", "The product n³r is largest for about the same light and field as r.", "The ratio of n³r to the clamped permittivity along the field is largest for about the same light and field as r."]}, "run_times": {"this_property": ["r²SCAN DFPT Raman tensors and χ⁽²⁾ with their ground state (44 atoms, 12 k-points, 24-point k-mesh for the density and further k-points of its own for the field's response): 7.3 min on 16 vCPUs (AMD EPYC).", "r²SCAN DFPT Γ-point phonons, permittivity and Born charges with their ground state (44 atoms, 18 k-points, further k-points of its own for the field's response): 5.0 min on 16 vCPUs (AMD EPYC).", "Together these used 3.3 vCPU-hours."]}}